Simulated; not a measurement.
{"formula": "Sc4Ni2IrCu", "space_group": "R-3m", "property": "surface energy and work function", "of": {"face": "(1 1 -2 0)", "termination": "Sc4Ni2IrCu, with Sc4Ni2IrCu at 2.25 Å beneath it as cut"}, "method": {"name": "r²SCAN on a slab", "program": "dft", "known_error": "In our r²SCAN tests, work functions were 0.2 eV too low on average and up to 0.7 (37 faces of 16 crystals), and five elements' mean surface energies within 21% of measurement; compounds' are untested."}, "notes": ["The slab has no spin, so any moment that Ni would take up at the face is left out.", "The surface stress is rough: in our test on one face of a metal, it went from 0.8 to 1.9 N/m with the mesh and the thickness.", "The cut breaks 13.9 Sc–Ni (2.75 to 2.76 Å), 13.9 Sc–Sc (3.18 to 3.21 Å), 6.9 Ni–Cu (3.21 Å), 6.9 Ni–Ir (3.17 Å), 6.9 Sc–Cu (2.77 Å) and 6.9 Sc–Ir (2.76 Å) bonds per nm², for the two new faces together.", "The slab is bare and stoichiometric. A learned potential (PET-OMat) chose its cut and starting positions, from which r²SCAN relaxed it. A reconstruction may have been missed, and no other thickness was tried.", "The values leave out spin–orbit coupling."], "values": {"surface_energy_J_per_m2": 1.52, "work_function_eV": 3.62, "tensile_surface_stress_averaged_over_directions_N_per_m": 1.7, "outer_atoms_move_out_from_slab_middle_A": {"Sc": 0.05, "Ni": -0.29, "Ir": -0.19, "Cu": -0.19}}, "structure": {"cell": {"a": 4.504, "c": 22.176}, "sites": [["Sc", "6c", 0, 0, 0.1241], ["Sc", "6c", 0, 0, 0.3747], ["Ni", "6c", 0, 0, 0.2516], ["Ir", "3a", 0, 0, 0], ["Cu", "3b", 0, 0, 0.5]], "relaxed_in": "r²SCAN", "starting_structure": "a calculated one from the Alexandria database", "slab": {"atoms": 40, "thickness_A": 11.3, "surface_cell": {"a": 7.8, "b": 7.84, "gamma": 70.6}}}, "ground_state": {"method": "r²SCAN", "program": "dft", "energy_above_hull_meV_per_atom": 2, "magnetic_order": "none"}, "run_times": {"this_property": ["The learned potential PET-OMat, first guess at the structure, which DFT may not use (8 atoms): 8 s on 4 vCPUs (Intel Xeon).", "The learned potential PET-OMat, screening and relaxations of candidate slabs, 3 runs (at most 112 atoms): from 25 s (1 face) to 2.3 min (15 faces) on 16 vCPUs (Intel Xeon), summing to 3.3 min.", "r²SCAN relaxation in a fixed cell, 5 runs (cell with vacuum): from 9 s (16 atoms, 64 k-points, 5 steps) to 79 s (40 atoms, 25 k-points, 5 steps) on 16 vCPUs, summing to 3.7 min.", "r²SCAN single point, 6 runs: from 35 s (16 atoms, 756 k-points) to 2.1 min (48 atoms, 48 k-points, cell with vacuum) on 16 vCPUs, summing to 5.9 min.", "r²SCAN single point, 4 runs: from 60 s (16 atoms, 144 k-points, cell with vacuum) to 2.6 min (8 atoms, 1,428 k-points) on 4 vCPUs (Intel Xeon), summing to 7.7 min.", "Together these used 4.0 vCPU-hours.", "These runs were for 5 cuts of its faces together."]}}